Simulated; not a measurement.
{"formula": "LaCu3Co4O12", "space_group": "Im-3", "property": "band gap under pressure", "method": {"name": "r²SCAN+U (U = 2.3 eV on Co), from cells of slightly less and more volume with the shape and atoms relaxed, at 0 K", "program": "dft", "known_error": "In our tests of r²SCAN on nine mostly stiff crystals without moments, the gap's dE/d ln V was on average 1.0 eV from the measured one and its dE/dP 7 meV per GPa, though a soft crystal's error per GPa can be many times that."}, "notes": ["The remaining notes are on the crystal's structure and ground state.", "r²SCAN binds monovalent Cu in oxides too weakly against divalent Cu and the metal, by about 0.1 eV for each Cu atom in our test against measurement. So it makes Cu₂O unstable against CuO and Cu, though the real one is stable.", "In a compound of low-spin Fe, Co or Ni without moments, the gap in r²SCAN+U can be too wide as well as too narrow."], "structure": {"cell": {"a": 7.153}, "sites": [["La", "2a", 0, 0, 0], ["Cu", "6b", 0, 0.5, 0.5], ["Co", "8c", 0.25, 0.25, 0.25], ["O", "24g", 0, 0.1766, 0.3113]], "relaxed_in": "r²SCAN+U (U = 2.3 eV on Co)", "starting_structure": "a calculated one from the Alexandria database"}, "values": {"gap_slope_with_pressure_meV_per_GPa": 6.9, "gap_slope_with_log_volume_eV": -1.65, "least_direct_gap_slope_with_log_volume_eV": -1.62, "hydrostatic_bulk_modulus_GPa": 240}, "ground_state": {"method": "r²SCAN+U", "program": "dft", "energy_above_hull_meV_per_atom": 15, "band_gap_eV": 0.87, "magnetic_order": "none"}, "notes_on_the_results": {"notes": ["With 2% less and more volume (steps of 0.02 in ln V), and the shape and atoms relaxed, the pressure changes by +5.02 and −4.58 GPa, which is a bulk modulus of 240 GPa.", "The r²SCAN+U gap changes by +33 meV when squeezed and by −33 meV when stretched, so dE/d ln V is −1.65 eV and dE/dP is 6.9 meV per GPa.", "The least direct gap changes by +33 meV when squeezed and by −32 meV when stretched, so its dE/d ln V is −1.62 eV and its dE/dP is 6.8 meV per GPa."]}, "run_times": {"this_property": ["r²SCAN+U relaxation in a fixed cell, 6 runs (20 atoms, 6×6×6 k-mesh): from 12 s (1 step) to 22 s (3 steps) on 16 vCPUs (AMD EPYC), summing to 1.7 min.", "r²SCAN+U single point with band energies, 3 runs (20 atoms, 6×6×6 k-mesh, bands at 45 k-points): 11 to 14 s each on 16 vCPUs (AMD EPYC), summing to 39 s.", "Together these used 37 vCPU-minutes."]}}